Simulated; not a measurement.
{"material": "amorphous Hf₂Si₂O₅N₂", "defect": "interstitial H", "method": "These results are calculated by density functional theory, in the hybrid HSE06 unless a key names another functional. The film is modelled by 6 periodic cells, with no surface, which were chosen from 12 for a low energy, a wide gap and few dangling bonds. First the learned potential PET-MAD-S 1.6 quenched them from the melt at about 70 K/ps, with springs to keep hot anions from pairing. r²SCAN then aged each by keeping whichever of over 100 local disturbances lowered it, and r²SCAN+rVV10 relaxed it to zero stress. Plain r²SCAN then relaxed its atoms once more. Each site is a random hollow of a cell. The film only relaxes about the defect, and isn't melted or annealed with it, so an impurity that was there during growth may be bonded otherwise. The search can move the defect by a bond or more, and to another place at each charge. Our plane-wave PAW DFT code relaxed each charge at fixed volume and spin, first in r²SCAN (500 eV) from distorted starts and from the neighbouring charges' structures, and then in HSE06 (450 eV) from the best of those, at Γ. Spin–orbit coupling and zero-point motion are left out. Charged cells have Kumagai and Oba's correction, and vertical levels that of Gake et al., both in our own code, with the film's dielectric constants from perturbation theory in r²SCAN, at Γ in one to three of its cells.", "known_error": "In our tests, mostly on vacancies, H and main-group guests in oxides and nitrides, a site's thermodynamic level in HSE06 moved by 0.05 eV in VASP at the same structures (root mean square), by 0.2 in a cell four times as large, and by 0.2 with 60% more starts, which moved a mean of six sites by 0.1. Most hardly moved, and a few by 1 eV or more. Those starts moved HSE06's vertical levels by 0.4 eV, and formation energies in both HSE06 and r²SCAN by 0.2, apart from two sites in Si₃N₄. Where we compared them, HSE06's gaps of such cells lay from about 1.5 eV under measured ones (SiO₂ and AlN) to about 1 over (Nb₂O₅), so whether a level near an edge is in a real film's gap isn't settled.", "check_against_measurements": "We found no measured level of an identified defect in an amorphous nitride. In HSE06, eleven vertical levels in amorphous oxides were 0.9 eV from measured absorption, photoemission and detrapping energies (root mean square), which misses our bar of 0.6, though an absorption also has the attraction that these leave out. The error in a change was 1.2 eV, against 2.1 for predicting none. HSE06's thermodynamic levels in two silicate glasses failed against redox potentials in melts: under 80% of pairs were in order, and changes were worse than predicting none. A melt compensates each charge and these cells don't, and the errors follow the defect's charge, by about 1 eV for each unit.", "definitions": "A level is the Fermi level at which two relaxed charges are equal in energy, whatever barrier lies between them. A vertical level keeps the atoms of its first charge, and has no attraction between electron and hole. Each method's edges are its own highest filled and lowest empty levels of the same cell with nothing added. They can be tail states, and they and the film's own traps can lie on the miscoordinated atoms that a fast quench leaves. U is the level at which a charge gains an electron less that at which it loses one. It is given only at sites where every carrier is on or beside the defect, so its mean needn't be the difference of the mean levels. A carrier counts as spread if under about half of it lies in a sphere of 15 atoms' volume. So small a cell can't hold a shallow, hydrogen-like state. A state with no unpaired electron is spin-restricted. Each method has its own state of each charge, which is the lowest that it found, except that one with a spread carrier has to be 0.7 eV lower to count, and one with a carrier trapped elsewhere 0.5 eV. Charges that weren't tried can be lower, as the film itself can trap further carriers. A bond is any contact within 0.45 Å of the covalent radii's sum that no third atom bridges at over 80°. Formation energies have the Fermi level at the method's own valence edge, and exchange atoms with H₂ molecules. They leave out what the glass itself gained, where undoing the defect shows a gain. An atom's spin or share is that in its Voronoi cell.", "charges_tried": ["+1", "0", "−1"], "site": "4 of 6", "place_angstrom": [5.88, 3.88, 5.07], "the_host_cells_atoms_by_number_of_bonds_in_r2scan": {"Hf": {"5": 7, "6": 10, "7": 2, "9": 1}, "N": {"3": 12, "4": 8}, "O": {"2": 21, "3": 29}, "Si": {"4": 19, "5": 1}}, "structure_before_relaxing_made_from_the_r2scan_host": {"lattice_angstrom": [[10.876, -0.064, -0.208], [-0.064, 11.077, -0.252], [-0.207, -0.256, 11.695]], "positions_angstrom": {"Hf1": [4.78, 10.76, 4.33], "Hf2": [4.6, 4.97, 7.13], "Hf3": [8.33, 6.34, 6.22], "Hf4": [5.16, 3.08, 9.85], "Hf5": [0.09, 10.51, 6.63], "Hf6": [8.18, 7.62, 2.85], "Hf7": [7.34, 10.61, 2.22], "Hf8": [6.65, -0.38, 10.93], "Hf9": [1.3, 1.28, 0.93], "Hf10": [2.22, 3.99, 10.44], "Hf11": [4.92, 8.63, 1.07], "Hf12": [3.78, 6.69, 9.64], "Hf13": [10.32, 2.46, 8.62], "Hf14": [0.69, 7.73, 10.58], "Hf15": [10.52, 0.1, 3.29], "Hf16": [7.01, 2.77, 0.82], "Hf17": [1.5, 6.82, 6.31], "Hf18": [8.03, 11.08, 7.68], "Hf19": [4.77, 5.28, 1.6], "Hf20": [4.99, 7.99, 6.64], "N21": [1.23, 8.74, 6.93], "N22": [5.94, 4.15, 11.49], "N23": [5.22, 6.91, -0.14], "N24": [10.38, 5.94, 6.03], "N25": [1.42, 2.44, 9.31], "N26": [2.34, 0.2, 10.92], "N27": [2.92, 3.88, 3.04], "N28": [2.6, 6.42, 4.58], "N29": [2.5, 8.68, 9.62], "N30": [9.64, 3.83, 10.02], "N31": [3.97, 4.68, 9.17], "N32": [8.99, 10.16, 6.06], "N33": [3.35, 6.75, 7.4], "N34": [7.63, 6.15, 10.36], "N35": [4.21, 8.77, 4.86], "N36": [0.73, 7.76, 0.91], "N37": [2.93, 9.2, 0.6], "N38": [7.1, 5.98, 1.68], "N39": [9.95, 5.52, 0.33], "N40": [0.99, 3.45, 0.55], "O41": [4.41, 1.54, 3.95], "O42": [8.0, 5.79, 4.16], "O43": [3.06, 1.56, 1.74], "O44": [8.05, 7.36, 7.91], "O45": [10.43, 0.84, 11.08], "O46": [8.97, 2.98, 0.71], "O47": [1.92, 6.05, 10.22], "O48": [5.91, 6.26, 6.28], "O49": [10.16, 6.56, 9.58], "O50": [6.83, 10.48, 4.31], "O51": [2.95, 5.06, 0.72], "O52": [0.26, 1.72, 2.59], "O53": [1.83, -0.13, 8.32], "O54": [3.73, 4.13, 5.65], "O55": [3.91, 1.2, 8.81], "O56": [4.19, 7.27, 2.45], "O57": [6.6, 0.81, 1.16], "O58": [8.64, 1.17, 3.49], "O59": [5.48, 5.11, 3.51], "O60": [5.2, 10.19, 2.43], "O61": [0.64, 0.15, 5.17], "O62": [4.99, 0.52, 6.43], "O63": [2.11, 8.69, 3.16], "O64": [3.95, 9.69, 7.68], "O65": [9.67, 3.47, 4.57], "O66": [7.55, 3.47, 2.97], "O67": [4.72, 9.78, 11.01], "O68": [9.97, 7.06, 2.67], "O69": [0.77, 10.41, 1.72], "O70": [10.16, 0.51, 8.09], "O71": [6.14, -0.03, 8.81], "O72": [5.58, 7.3, 8.75], "O73": [7.81, 8.03, 4.84], "O74": [7.32, 2.53, 5.41], "O75": [7.0, 8.71, 1.55], "O76": [5.14, 3.16, 1.84], "O77": [10.6, 3.35, 6.96], "O78": [6.58, 9.43, 6.66], "O79": [10.43, 9.32, 10.37], "O80": [1.26, 4.31, 5.27], "O81": [3.6, 2.69, 10.92], "O82": [8.03, 4.54, 6.93], "O83": [9.02, 9.62, 2.91], "O84": [6.49, 1.7, 10.66], "O85": [7.12, 8.82, 10.09], "O86": [5.87, 3.34, 7.69], "O87": [8.47, -0.17, 9.84], "O88": [0.91, 5.44, 2.44], "O89": [8.6, 10.68, 0.28], "O90": [8.11, 2.01, 7.83], "Si91": [10.18, 3.81, 0.02], "Si92": [-0.07, 6.49, 1.67], "Si93": [9.51, 10.56, 10.77], "Si94": [2.67, 4.69, 4.55], "Si95": [1.86, 4.35, 1.74], "Si96": [8.36, 2.63, 4.15], "Si97": [4.78, 0.11, 7.95], "Si98": [7.03, 5.05, 3.13], "Si99": [7.62, 9.53, 5.4], "Si100": [3.04, 9.82, 10.88], "Si101": [2.33, 9.36, 8.07], "Si102": [9.25, 5.5, 10.38], "Si103": [1.62, 9.0, 1.64], "Si104": [3.32, 7.76, 3.81], "Si105": [7.16, 7.45, 9.27], "Si106": [10.62, 4.28, 5.64], "Si107": [7.31, 3.11, 6.94], "Si108": [6.72, 6.01, -0.08], "Si109": [2.34, 1.04, 9.47], "Si110": [3.94, 2.45, 2.72], "H111": [5.88, 3.88, 5.07]}}, "gap_in_hse06_ev": 4.31, "gap_in_r2scan_ev": 3.32, "levels": [{"charges": "+1/0", "above_valence_edge_in_hse06_ev": 3.82, "below_conduction_edge_in_hse06_ev": 0.49, "above_valence_edge_in_r2scan_ev": 3.13, "notes_on_hse06": ["Here the spin changes on the atoms beside the H, and hardly on the H itself."]}, {"charges": "0/−1", "above_valence_edge_in_hse06_ev": 2.0, "below_conduction_edge_in_hse06_ev": 2.31, "above_valence_edge_in_r2scan_ev": 1.16, "notes_on_hse06": ["Here the spin changes on the atoms beside the H, and hardly on the H itself."]}, {"charges": "+1/−1", "above_valence_edge_in_hse06_ev": 2.91, "below_conduction_edge_in_hse06_ev": 1.4, "above_valence_edge_in_r2scan_ev": 2.14}], "vertical_levels": [{"from_charge": "0", "to_charge": "+1", "above_valence_edge_in_hse06_ev": 2.77, "below_conduction_edge_in_hse06_ev": 1.54}], "u_by_charge_in_hse06_ev": {"0": -1.82}, "states_in_hse06": [{"charge": "+1", "unpaired_electrons": 0, "carriers": "on or beside the defect", "lowest_of_the_charges_tried_at_fermi_levels": "below 2.91 eV", "formation_energy_in_hse06_ev": -2.35, "formation_energy_in_r2scan_ev": -1.61, "correction_included_in_hse06_ev": 0.17, "bonds_of_the_added_H": "O at 1.00 Å", "unpaired_electrons_tried_in_either_method": [0], "starts": {"HSE06": 1, "r²SCAN": 21}, "largest_force_ev_per_angstrom": 0.035, "relaxed_positions_of_atoms_that_moved_over_0.15_angstrom": {"O48": [5.78, 6.25, 6.07], "O59": [5.63, 5.11, 3.68], "O72": [5.59, 7.13, 8.67], "O76": [5.23, 3.25, 1.94], "Si98": [7.18, 5.02, 3.09], "H111": [5.57, 5.62, 4.54]}}, {"charge": "0", "unpaired_electrons": 1, "carriers": "on or beside the defect", "formation_energy_in_hse06_ev": 1.47, "formation_energy_in_r2scan_ev": 1.51, "bonds_of_the_added_H": "O at 1.00 Å", "atoms_with_most_spin": [{"atom": "Hf20", "spin": 0.38, "from_the_added_atom_angstrom": 2.8, "bonds": "N at 2.08, O at 2.20, O at 2.20, O at 2.21, N at 2.24, O at 2.33 Å"}, {"atom": "Hf2", "spin": 0.26, "from_the_added_atom_angstrom": 2.6, "bonds": "O at 1.94, N at 2.15, N at 2.16, O at 2.22, O at 2.22, O at 2.50 Å"}], "other_minima": [{"uncorrected_energy_over_this_in_hse06_ev": -0.31, "unpaired_electrons": 1, "carriers": "some trapped elsewhere in the film"}], "unpaired_electrons_tried_in_either_method": [1], "starts": {"HSE06": 2, "r²SCAN": 23}, "largest_force_ev_per_angstrom": 0.031, "relaxed_positions_of_atoms_that_moved_over_0.15_angstrom": {"Hf2": [4.59, 5.12, 7.24], "N33": [3.22, 6.77, 7.51], "O48": [6.02, 6.25, 5.98], "O59": [5.6, 5.18, 3.59], "O72": [5.6, 6.97, 8.57], "O85": [6.93, 8.76, 9.92], "H111": [5.82, 5.91, 5.06]}}, {"charge": "−1", "unpaired_electrons": 0, "lowest_of_the_charges_tried_at_fermi_levels": "above 2.91 eV", "formation_energy_in_hse06_ev": 3.47, "formation_energy_in_r2scan_ev": 2.67, "correction_included_in_hse06_ev": 0.07, "bonds_of_the_added_H": "Si at 1.46 Å", "other_minima": [{"uncorrected_energy_over_this_in_hse06_ev": 0.11, "unpaired_electrons": 0}], "unpaired_electrons_tried_in_either_method": [0], "starts": {"HSE06": 2, "r²SCAN": 15}, "largest_force_ev_per_angstrom": 0.036, "relaxed_positions_of_atoms_that_moved_over_0.15_angstrom": {"Hf6": [7.88, 7.11, 2.84], "Hf7": [7.58, 10.51, 2.2], "Hf15": [10.68, 0.17, 3.31], "N36": [0.64, 7.85, 0.98], "N38": [6.96, 5.86, 1.53], "O42": [7.74, 5.59, 4.36], "O57": [6.77, 0.82, 1.24], "O58": [8.8, 1.16, 3.56], "O59": [5.26, 5.23, 3.59], "O66": [7.31, 3.27, 3.38], "O68": [9.77, 6.95, 2.68], "O69": [0.93, 10.51, 1.7], "O74": [7.68, 2.2, 5.76], "O75": [7.02, 8.61, 1.73], "O80": [1.25, 4.45, 5.38], "O83": [9.29, 9.78, 2.81], "O90": [8.12, 2.09, 8.18], "Si96": [8.45, 2.51, 4.33], "Si98": [6.54, 4.53, 4.18], "Si107": [7.4, 3.09, 7.13], "H111": [6.13, 3.9, 5.43]}}]}